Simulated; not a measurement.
{"formula": "Ba2PtZrO6", "space_group": "Fm-3m", "property": "point defect", "of": {"defect": "Ba vacancy"}, "method": {"name": "DD-RSH-CAM supercell at one k-point, with the atoms held where r²SCAN left them after a search in PBEsol, and corrected for its size", "program": "VASP 6.6.1, with our DFT code for the band gap and the permittivities, and pydefect 0.10.1 for the correction"}, "notes": ["At a charge of 0 or above, the vacancy's holes can bond the anions around it in many ways. So further starting structures brought those anions together, or moved one towards the empty site. The most promising new structures, if any, were also relaxed in r²SCAN, and count where it finds them clearly lower. A still lower one isn't ruled out.", "The remaining notes are on the crystal's structure and ground state.", "In our tests on compounds of Rh, Ir, Pd, Pt or Au with oxygen or a halogen, the gap in r²SCAN was typically 30 to 50% narrower than HSE06's, which may itself be too wide.", "With spin–orbit coupling a gap in r²SCAN is usually too narrow, so it needn't be nearer the real one than the gap without."], "caution": "Some of these results are doubtful; see the notes after them.", "values": {"host_band_gap_eV": 4.29, "stable_charges": [0, -1, -2], "further_charges_may_be_stable": true, "transition_levels": [{"charges": "0/-1", "above_valence_band_eV": null, "below_conduction_band_eV": null}, {"charges": "-1/-2", "above_valence_band_eV": 0.78, "below_conduction_band_eV": 3.52}]}, "structure": {"cell": {"a": 8.211}, "sites": [["Ba", "8c", 0.25, 0.25, 0.25], ["Pt", "4a", 0, 0, 0], ["Zr", "4b", 0.5, 0.5, 0.5], ["O", "24e", 0.2464, 0, 0]], "relaxed_in": "r²SCAN", "starting_structure": "a calculated one from the Alexandria database"}, "ground_state": {"method": "r²SCAN", "program": "our DFT code", "energy_above_hull_meV_per_atom": 0, "magnetic_order": "none"}, "notes_on_the_results": {"notes": ["Charges from +2 to −2 were calculated, in a supercell of 60 atoms whose images lie 10.1 Å apart. There, at one mean-value k-point, away from Γ, VASP relaxed 19 defect structures with PBEsol, and then, with r²SCAN, the best at each charge that the defect held. A relaxation stops, often at its first step in the second functional, once it is predicted to gain under 4 meV more in the first or 8 meV in the second, and that gain is counted. One that runs out of steps may have up to 50 meV left. The size correction (after Kumagai and Oba) uses a static permittivity of 19.7.", "VASP then ran DD-RSH-CAM on three of the defect's structures and on the perfect cell, with the atoms held. Those are the states that were stable in r²SCAN or might become so, and the hybrid hasn't tested any other charge. The valence-band top is the perfect cell's highest level, moved by r²SCAN's step from its k-point to the true top, and the gap of 4.3 eV is DD-RSH-CAM's by our DFT code. These values leave out spin–orbit coupling, which narrows the ground state's gap by 0.12 eV. DD-RSH-CAM's share of exact exchange falls from 100% at short range to 18% at long range, which is the inverse of the crystal's electronic permittivity, and is half way between at 0.3 Å. Where a band edge is made of d levels whose shell isn't full, DD-RSH-CAM's gap can be far too wide: by 1 to 3 eV in the monoxides from MnO to NiO (Liu et al., 2020, J. Phys.: Condens. Matter 32, 015502). In our tests it is 0.7 eV too wide in TiO₂, whose shell is empty, and in LiCoO₂, whose cobalt has no moment, it is 6.5 eV where HSE06 gives 4.2.", "As the Fermi level rises through the gap, the defect's charge goes from 0 to −1, then −2. (0/−1) isn't settled: at a charge of 0, a further hole may well be held like the one before it, but this method can't show by how much. (−1/−2) lies 0.78 eV above the valence-band top and 3.52 eV below the conduction-band bottom. It isn't known whether the defect can turn positive.", "Counting from the valence-band top, the study from r²SCAN's energies, in HSE06's gap of 3.3 eV, has (0/−1) not settled; (−1/−2) at 0.49 eV. That puts (−1/−2) 2.82 eV below HSE06's conduction-band bottom. That study's energy at a charge of −1 isn't plain r²SCAN's, whose self-interaction tends to spread a carrier. The trapped hole's energy is taken from its orbital, as calculated in the same structure without that carrier.", "At a charge of −2, its 12 nearest O (at first 2.90 Å away) move about 0.1 Å outwards. At a charge of −1, with one unpaired electron and 54% of the atoms' spin on one Pt and one O, its 12 nearest O (at first 2.90 Å away) move about 0.1 Å outwards.", "At a charge of 0, DD-RSH-CAM leaves a force of 1.5 eV/Å, net of any in the perfect cell, on an atom of a localised state that misses being stable by 0.41 eV, so that state might gain up to some tenths of an eV by relaxing. With self-interaction taken out, the study in r²SCAN traps a hole 0.49 eV from the valence-band top, at a charge of −1. Methods can differ by half an eV or more on such a carrier, even on one structure.", "These further numbers aren't settled. By DD-RSH-CAM's own states, at 0, −1 and −2, (0/−1) lies 0.33 eV inside the valence band."], "on_the_method": {"known_error": "This sort of defect wasn't checked systematically, but donors' levels deeper than 0.1 eV were 0.4 eV from measured ones on average, and anion vacancies' 0.2 eV."}}, "run_times": {"this_property": ["Our DFT code, r²SCAN DFPT permittivity and Born charges with their ground state (10 atoms, 5×5×5 k-mesh, further k-points of its own for the field's response): 35 s on 4 vCPUs (AMD EPYC).", "Our DFT code, RPA@r²SCAN dielectric matrix at one q-point with its ground state (10 atoms, 4 k-points, 1,242 empty bands, 150 eV screening cutoff): 14 s on 16 vCPUs (Intel Xeon).", "Our DFT code, DD-RSH-CAM single point (10 atoms, 4×4×4 k-mesh): 17 s on 16 vCPUs (Intel Xeon).", "Our DFT code, HSE06 single point (10 atoms, 4×4×4 k-mesh): 10 s on 16 vCPUs (AMD EPYC).", "Our DFT code, r²SCAN single point with band energies (10 atoms, 5×5×5 k-mesh, bands at 4 k-points): 10 s on 4 vCPUs (Intel Xeon).", "Our DFT code, r²SCAN DFPT Γ-point phonons, permittivity and Born charges with their ground state (10 atoms, 5×5×5 k-mesh, further k-points of its own for the field's response): 25 s on 16 vCPUs (AMD EPYC).", "pydefect, finite-size charge corrections, 23 runs: 1 to 3 s each on 4 vCPUs (AMD EPYC), summing to 51 s.", "Its runs, timed or not, include those on the perfect crystal, and the semilocal search for the defect's structures."]}}